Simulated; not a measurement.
{"formula": "C9H18N4O2", "space_group": "P-1", "property": "orbital make-up of the electronic states", "method": {"name": "r²SCAN+rVV10, with Löwdin's projections of the states", "program": "our DFT code", "known_error": "In our tests on 61 crystals, our DFT code and VASP agreed within 0.05 eV on a centre and 1 point on a share nine times in ten, but another choice of orbitals often changes a share by 10 to 60% of itself, and typically moves a centre by 0.1 eV, or by 0.3 for an early metal's d and 0.7 for a metal's p."}, "notes": ["Our DFT code projects the states on free atoms' orbitals, made orthogonal by Löwdin's method, and our own script averages over energy, so counts and shares are approximate.", "A shell's centre is the mean energy of the middle 80% of its filled states, over all its element's atoms, and its marks are the means around their 10% and 90% points. Its count includes its share of the bonds, so a formally empty shell has one too.", "Energies are from the valence-band top, and states are counted down to −12 eV. A shell may have gaps between its marks, so its centre is a mean and needn't be a level. Weight in a distant band can pull a mark far out, and the centre too.", "The shares of the highest filled and the lowest empty state are means over any states that are degenerate with them. Those within 0.3 eV can differ, since a flatter band nearby can outweigh that state.", "The rest of the states lies in shells that aren't named, such as most elements' outer s, or in no orbital, as between the atoms.", "The remaining notes are on the crystal's structure and ground state.", "In a crystal of molecules, the gap in r²SCAN+rVV10 was typically 35 to 45% narrower than by G₀W₀ in our tests."], "caution": "Some of these results are doubtful; see the notes after them.", "values": {"filled_shells": {"C 2p": {"electrons_per_atom": 2.7, "centre_eV": -5.51, "lower_mark_eV": -8.8, "upper_mark_eV": -3.0}, "H 1s": {"electrons_per_atom": 0.7, "centre_eV": -5.69, "lower_mark_eV": -10.1, "upper_mark_eV": -2.3}, "O 2p": {"electrons_per_atom": 4.7, "centre_eV": -3.27, "lower_mark_eV": -7.0, "upper_mark_eV": -0.9}, "N 2p": {"electrons_per_atom": 3.8, "centre_eV": -4.84, "lower_mark_eV": -10.1, "upper_mark_eV": -0.4}}, "shares_within_0.3_eV_of_the_valence_band_top_percent": {"N 2p": 69, "H 1s": 14, "C 2p": 9, "O 2p": 1, "the rest": 7}, "shares_within_0.3_eV_of_the_conduction_band_bottom_percent": {"C 2p": 46, "O 2p": 18, "N 2p": 14, "H 1s": 11, "the rest": 10}, "shares_of_the_highest_filled_state_percent": {"N 2p": 69, "H 1s": 14, "C 2p": 10, "O 2p": 1, "the rest": 7}, "shares_of_the_lowest_empty_state_percent": {"C 2p": 40, "H 1s": 18, "O 2p": 15, "N 2p": 11, "the rest": 16}}, "structure": {"cell": {"a": 8.474, "b": 8.493, "c": 8.488, "alpha": 70.86, "beta": 83.01, "gamma": 62.19}, "sites": [["C", "2i", 0.0148, 0.3116, 0.1994], ["C", "2i", 0.0927, 0.7323, 0.2929], ["C", "2i", 0.1127, 0.1007, 0.2676], ["C", "2i", 0.1867, 0.6103, 0.8242], ["C", "2i", 0.2196, 0.8095, 0.1988], ["C", "2i", 0.2168, 0.2128, 0.7007], ["C", "2i", 0.3981, 0.0767, 0.7902], ["C", "2i", 0.4536, 0.6453, 0.71], ["C", "2i", 0.4895, 0.8108, 0.6868], ["H", "2i", 0.0382, 0.3687, 0.2874], ["H", "2i", 0.0672, 0.3618, 0.0801], ["H", "2i", 0.0801, 0.7391, 0.4213], ["H", "2i", 0.1082, 0.0889, 0.0304], ["H", "2i", 0.1273, 0.0261, 0.8085], ["H", "2i", 0.1499, 0.5848, 0.2995], ["H", "2i", 0.19, 0.8118, 0.6093], ["H", "2i", 0.1871, 0.3551, 0.6931], ["H", "2i", 0.2185, 0.2083, 0.5723], ["H", "2i", 0.2556, 0.7757, 0.0818], ["H", "2i", 0.3422, 0.7453, 0.2747], ["H", "2i", 0.3672, 0.2333, 0.3345], ["H", "2i", 0.3969, 0.103, 0.9081], ["H", "2i", 0.4168, 0.9214, 0.5741], ["H", "2i", 0.5022, 0.1059, 0.7145], ["H", "2i", 0.5162, 0.5834, 0.6097], ["H", "2i", 0.5114, 0.5385, 0.8291], ["H", "2i", 0.481, 0.2038, 0.0746], ["O", "2i", 0.1574, 0.0192, 0.4173], ["O", "2i", 0.2698, 0.4703, 0.9424], ["N", "2i", 0.0809, 0.1647, 0.7947], ["N", "2i", 0.142, 0.0118, 0.1548], ["N", "2i", 0.2637, 0.7005, 0.7078], ["N", "2i", 0.4305, 0.8836, 0.8276]], "relaxed_in": "r²SCAN+rVV10", "starting_structure": "a measured one from the Crystallography Open Database"}, "ground_state": {"method": "r²SCAN+rVV10", "program": "our DFT code", "energy_above_hull_meV_per_atom": 130, "magnetic_order": "none"}, "notes_on_the_results": {"notes": ["What a shell has below the lowest energy that is counted, as in the 2s bands of N, O and F, is left out, so its count can be short. That limit may run through a band here, so the marks and centres of H 1s and N 2p may depend on it.", "The remaining notes are on the crystal's structure and ground state.", "Its volume ends 7% smaller than in the measured structure from which it began. The calculation leaves out thermal and zero-point expansion."]}, "run_times": {"this_property": ["Our DFT code, r²SCAN+rVV10 single point with density of states (66 atoms, 48 k-points, 448-point k-mesh for the density of states): 3.5 min on 16 vCPUs (Intel Xeon)."]}}